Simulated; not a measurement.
{"formula": "Tb3Se4", "space_group": "I-43d", "property": "relaxed structure and formation energy", "method": {"name": "r²SCAN", "program": "our DFT code", "known_error": "On compounds of trivalent lanthanides with 4f in the core in our tests, it missed measured volumes by 1.5% and five formation enthalpies by 0.1 eV per atom on average. Its competing phases and elements may have used one too. Put on one zero, their energies agreed within 0.13 meV per atom in nine of ten, but about one magnetic run in fifty ended in another state."}, "notes": ["A learned potential took the relaxation's first steps, and DFT finished it. No distortion of lower symmetry was looked for, except any that an order of spins or orbitals brings, so the crystal may be unstable against one.", "The hull is built from a list of measured and predicted phases of these elements, in the same method. Most of those were relaxed by a learned potential and then loosely by DFT, which in a few left the potential's cell as it was.", "The states at the Fermi level are averaged over about 0.1 eV.", "A real form can lie above another if it is made at high pressure or temperature. DFT can also misrank two forms, as r²SCAN puts rutile above anatase, and hcp Co above bcc.", "Tb is calculated as trivalent, with its 4f electrons held in the core, so their moment and levels are left out. Its PAW file is pslibrary's, regenerated with an added f projector that was set by agreement with VASP.", "Holding 4f in the core leaves false steps in formation energy from one lanthanide to the next. The energy above the hull mostly cancels these steps. A frozen 4f shell overstates the lanthanides' contraction."], "structure": {"cell": {"a": 8.692}, "sites": [["Tb", "12a", 0.375, 0, 0.25], ["Se", "16c", 0.0712, 0.0712, 0.0712]], "relaxed_in": "r²SCAN", "before_relaxation": {"source": "a calculated one from the Materials Project", "space_group": "I-43d", "cell": {"a": 8.69}, "sites": [["Tb", "12a", 0.375, 0, 0.25], ["Se", "16c", 0.0716, 0.0716, 0.0716]]}}, "values": {"formation_energy_eV_per_atom": -2.08, "energy_above_hull_meV_per_atom": 109, "band_gap_eV": 0.0, "states_at_fermi_level_per_eV_per_atom": 0.66, "unenhanced_sommerfeld_coefficient_mJ_per_K2_per_mol_of_atoms": 1.56, "density_g_per_cm3": 8.02, "volume_Å3_per_atom": 23.45, "magnetic_order_without_4f_moments": "none", "dimensions_of_bonding": 3, "is_polar": false, "nearest_neighbours_Å": {"Tb–Se": 2.9}, "neighbours": {"Tb": "8 Se (4 at 2.90 and 4 at 3.13 Å)", "Se": "6 Tb (3 at 2.90 and 3 at 3.13 Å)"}, "lowest_mixture_of_other_formulas": [{"formula": "Tb5Se6", "space_group": "C2/m", "share_of_atoms": 0.524, "formation_energy_eV_per_atom": -2.167, "structure_is_from": "Alexandria"}, {"formula": "Tb2Se3", "space_group": "Fddd", "share_of_atoms": 0.476, "formation_energy_eV_per_atom": -2.201, "structure_is_by_analogy": true}], "energy_above_that_mixture_meV_per_atom": 103}, "measured": ["Measured: volume 23.60 Å³/atom (diffraction)."], "notes_on_the_results": {"notes": ["Through its 8 Se, Tb shares faces with 8 Tb, edges with 4 Tb, and corners with 8 Tb.", "The formation energy is relative to hcp Tb (taken without spin, though weak 5d moments would lower that metal by about 20 meV per atom in r²SCAN with 4f frozen) and trigonal Se.", "The crystal lies 109 meV per atom above another structure of this formula, one built by analogy with a form of Tb₃Se₂S₂, in space group C2/m. That structure has a formation energy of −2.189 eV per atom and 27.4 Å³ per atom, and is listed with 7 atoms in its primitive cell. On its own mesh of k-points, that structure's gap is zero in r²SCAN.", "The relaxed crystal is itself among the listed phases, one from the Materials Project, and the Materials Project or the COD lists a sample in its space group.", "No lower state came from starting with parallel or opposed spins."]}, "run_times": {"relaxation_and_ground_state": ["Our DFT code, r²SCAN single point, 9 runs (14 atoms): from 15 s (5×5×5 k-mesh, light settings) to 43 s (5×5×5 k-mesh, spin-polarised, light settings) on 4 vCPUs (AMD EPYC), summing to 3.9 min.", "Our DFT code, r²SCAN single point, 3 runs (spin-polarised, light settings): from 15 s (14 atoms, 5×5×5 k-mesh) to 47 s (28 atoms, 64 k-points) on 16 vCPUs (AMD EPYC), summing to 91 s.", "Our DFT code, r²SCAN relaxation (14 atoms, 5×5×5 k-mesh, 5 steps): 18 s on 16 vCPUs (AMD EPYC).", "Our DFT code, r²SCAN single point with band energies (14 atoms, 6×6×6 k-mesh, bands at 47 k-points): 19 s on 16 vCPUs (AMD EPYC).", "Together these used 50 vCPU-minutes."]}}